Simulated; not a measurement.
{"formula": "LaCd", "space_group": "Pm-3m", "property": "orbital make-up of the electronic states", "method": {"name": "r²SCAN, with Löwdin's projections of the states", "program": "our DFT code", "known_error": "In our tests on 61 crystals, our DFT code and VASP agreed within 0.05 eV on a centre and 1 point on a share nine times in ten, but another choice of orbitals often changes a share by 10 to 60% of itself, and typically moves a centre by 0.1 eV, or by 0.3 for an early metal's d and 0.7 for a metal's p."}, "notes": ["Our DFT code projects the states on free atoms' orbitals, made orthogonal by Löwdin's method, and our own script averages over energy, so counts and shares are approximate.", "A shell's centre is the mean energy of the middle 80% of its filled states, over all its element's atoms, and its marks are the means around their 10% and 90% points. Its count includes its share of the bonds, so a formally empty shell has one too.", "In our tests against measurement (in arXiv:1505.05245 and arXiv:2007.11150), r²SCAN put the d states of Zn and Cd 1.6 to 3.2 eV too high.", "Energies are from the Fermi level, and states are counted down to −12 eV, or −17 for La 5d and Cd 4d. A shell may have gaps between its marks, so its centre is a mean and needn't be a level. Weight in a distant band can pull a mark far out, and the centre too.", "Densities of states are of both spins, and are converged to about 5%, except beside narrow peaks and in dips. Those at the Fermi level are averaged over about 0.1 eV, so beside a steep edge they take in its tail.", "The rest of the states lies in shells that aren't named, such as most elements' outer s, or in no orbital, as between the atoms. Most metals' empty p shells aren't projected on, so their neighbours' counts and shares take in part of that weight.", "The d shell of La is wide enough to take in part of the neighbours' states, so its weight in the filled states and at the Fermi level can be too high.", "The f shell of La is empty in the free atom, so its count is mixed in from other states, and its weight in the filled states and at the Fermi level depends much on the projection."], "caution": "The crystal's structure or ground state is in some doubt; see the notes after the results.", "values": {"filled_shells": {"La 5d": {"electrons_per_atom": 2.6, "centre_eV": -1.38, "lower_mark_eV": -4.0, "upper_mark_eV": -0.2}, "La 4f": {"electrons_per_atom": 0.1, "centre_eV": -0.87, "lower_mark_eV": -4.2, "upper_mark_eV": -0.1}, "Cd 4d": {"electrons_per_atom": 9.9, "centre_eV": -8.9, "lower_mark_eV": -9.0, "upper_mark_eV": -8.8}}, "states_at_the_fermi_level_per_eV_per_atom": 0.99, "mean_states_per_eV_per_atom_in_ranges_from_the_fermi_level": {"−1.5 to 0 eV": 0.87, "−0.3 to 0 eV": 0.99, "0 to 0.3 eV": 0.9, "0 to 1.5 eV": 1.18}, "shares_at_the_fermi_level_percent": {"La 5d": 72, "La 4f": 7, "Cd 4d": 1, "the rest": 20}, "states_at_the_fermi_level_per_eV_per_atom_of_its_element": {"La 5d": 1.42, "La 4f": 0.13, "Cd 4d": 0.015}}, "structure": {"cell": {"a": 3.93}, "sites": [["La", "1a", 0, 0, 0], ["Cd", "1b", 0.5, 0.5, 0.5]], "relaxed_in": "r²SCAN", "starting_structure": "a measured one from the Crystallography Open Database"}, "ground_state": {"method": "r²SCAN", "program": "our DFT code", "energy_above_hull_meV_per_atom": 0, "magnetic_order": "ferromagnetic"}, "notes_on_the_results": {"notes": ["Within 1.5 eV of the Fermi level the density of states, per eV and atom and averaged over about 0.1 eV, is highest (2.77) at the upper end of that range. Within 1.5 eV of the Fermi level it is lowest (0.49) at the lower end of that range.", "The remaining notes are on the crystal's structure and ground state.", "DFT often gives a metal weak moments that the real one lacks, so this one's may not be real."]}, "run_times": {"this_property": ["Our DFT code, r²SCAN single point with density of states (2 atoms, 9×9×9 k-mesh, 17×17×17 k-mesh for the density of states, spin-polarised): 18 s on 4 vCPUs (Intel Xeon)."]}}